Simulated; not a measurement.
{"formula": "La6AuAs5", "space_group": "C2/m", "property": "optical response and colour of a metal", "method": {"name": "r²SCAN+rVV10", "program": "dft", "known_error": "In our tests on 21 metals, its reflectance near 633 nm missed the measured one by 4 percentage points in the median, but by 19 to 28 in copper, TiN and AuAl₂, and in an earlier test by 38 in VN."}, "notes": ["The spectrum is that of independent particles, without local fields or spin–orbit coupling. The free electrons' damping isn't calculated, but taken as 0.1 eV. The transitions between bands are smeared by 0.1 eV, and their lifetimes, which would smooth peaks and dips, are left out.", "A reflectance is a flat surface's at normal incidence, and the colour is that of its mirror reflection in daylight. They and ε are means over polarisations. The film is free-standing and has that mean ε, and the sunlight is AM1.5G. The sphere is far smaller than the wavelength, and a value for a range is a mean over photon energy. The dip is the lowest clear local minimum from 390 to 750 nm, and its place is only rough.", "r²SCAN+rVV10 misplaces the f levels of La, so the transitions from or to them are unreliable.", "The lowest plasmon is taken as the first energy at which ε₁ rises through zero with an ε₂ under 2, or under 5 if that zero is sharp. The strongest peak of energy loss can lie far higher. Over 8 eV ε₁ often grazes zero, so the plasmon can be many eV wide, and another zero could have counted. Its energy hasn't been tested against measurement."], "values": {"unscreened_plasma_energy_of_free_electrons_eV": 1.73, "least_unscreened_plasma_energy_over_polarisations_eV": 1.58, "polarisation_of_plasmon_and_onset": "in the direction in which the crystal conducts best", "lowest_plasmon_eV": 10.88, "interband_onset_eV": null, "reflectance_percent": {"450 nm": 32, "550 nm": 38, "633 nm": 41, "650 nm": 40}, "permittivity_at_633_nm": {"ε1": 9.8, "ε2": 13}, "dip_in_reflectance": {"wavelength_nm": 470, "reflectance_percent": 31}, "interband_ε2": {"0.5 eV": 24, "0.75 eV": 10, "1 eV": 11, "1.25 eV": 5.3, "1.5 eV": 6.0, "2 eV": 13, "3 eV": 8.2, "5 eV": 8.2}, "colour_CIELAB": {"L*": 68, "a*": 3, "b*": 8, "C*": 9}, "sunlight_absorbed_by_an_opaque_piece_percent": 64, "daylight_through_a_10_nm_film_percent": 38, "width_of_hyperbolic_range_eV": 0.0, "absorption_of_a_small_sphere_in_water_um2_per_um3": {"400 to 700 nm": 14, "700 to 1350 nm": 5.8}, "mean_interband_ε2_from_800_to_2500_nm": 9.8}, "structure": {"cell": {"a": 7.559, "b": 13.072, "c": 7.567, "beta": 109.36}, "sites": [["La", "4i", 0.2596, 0, 0.7421], ["La", "8j", 0.2412, 0.3269, 0.7448], ["Au", "2a", 0, 0, 0], ["As", "2d", 0, 0.5, 0.5], ["As", "4g", 0, 0.3332, 0], ["As", "4h", 0, 0.1654, 0.5]], "relaxed_in": "r²SCAN+rVV10", "starting_structure": "a calculated one from the Alexandria database"}, "ground_state": {"method": "r²SCAN+rVV10", "program": "dft", "energy_above_hull_meV_per_atom": 43, "magnetic_order": "none"}, "notes_on_the_results": {"notes": ["The free electrons' plasma energy is 1.73 eV (1.9 along b, 1.7 at 29° from a and 1.6 at 48° from c). The plasmon is given for light polarised in the direction in which the crystal conducts best. That polarisation's ε₁ first rises through zero at 0.76 eV, but with an ε₂ of 14 that is too damped to count as a plasmon. The lowest zero that is sharp, or has little loss, is the plasmon at 10.88 eV.", "Up to 8 eV, the mean ε₂ of the transitions between bands has local peaks of 13 at 2.0 eV, 11 at 3.8 eV and 9.1 at 5.3 eV. For light polarised in the direction in which the crystal conducts best, the ε₂ of the transitions between bands is already over 1 at 0.3 eV, the lowest energy that is looked at, so no onset is given. A clear window, in which it stays under 1 just above the plasmon, is looked for only where the plasmon lies under 5 eV.", "Between 0.5 and 5 eV, a small sphere of it in water absorbs with its most prominent peak at 4.52 eV, where its cross-section for each volume is 48 μm² per μm³ and ε is 0.81 + 7.1i for the polarisation that absorbs most. The sphere's plasmon needs ε₁ near −3.5 and a small ε₂.", "From 6.10 eV to 6.23 eV, ε₁ is negative for one polarisation and positive for another, and that is the widest of several such stretches. But to count as hyperbolic it has to be larger in size than ε₂ in both, and no such range is 0.05 eV wide. Within that stretch it comes nearest at 6.18 eV, where ε is −0.38 + 9.0i along b and 0.38 + 8.8i at 38° from c."]}, "run_times": {"this_property": ["r²SCAN+rVV10 single point with independent-particle optics (12 atoms, 192 k-points, 96-point k-mesh for the optics, 249 bands, k·p interpolation between the k-points): 92 s on 16 vCPUs (AMD EPYC)."]}}